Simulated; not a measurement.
{"formula": "C16H28CoN2O8", "space_group": "P-1", "property": "relaxed structure and formation energy", "method": {"name": "r²SCAN+rVV10", "program": "dft", "known_error": "On molecular and organic crystals with hydrogen in our tests, none with a Hubbard U, it put 14 formation energies 0.1 eV per atom below their measured enthalpies, and made volumes 5% too small, on average. Its competing phases and elements may have used any of our builds. Put on one zero, their energies agreed within 0.13 meV per atom in nine of ten, but about one magnetic run in fifty ended in another state."}, "notes": ["The hull is built from a list of measured and predicted phases of these elements, in the same method. Most of those were relaxed by a learned potential and then loosely by DFT, which in a few left the potential's cell as it was.", "In our tests the cohesive energies of 22 transition metals missed by 0.4 eV per atom on average, and a compound carries its elements' errors in proportion.", "The formation energy leaves out zero-point energy, which matters with so much hydrogen.", "The cohesive energy is relative to free atoms, and not to free molecules.", "An organic compound can lie far above the hull and still keep, since its bonds change only over high barriers.", "The groups are judged by their atoms' distances, and leave out bonds to metals.", "A label such as H1 counts that element's sites, in the structure's order.", "The formation energy is relative to N₂ molecules, H₂ molecules, ferromagnetic fcc Co (lower in r²SCAN+rVV10 than its usual form), graphite and O₂ molecules.", "Our list of phases has no other structure of this formula, so none was compared.", "Without a U, the gap in r²SCAN+rVV10 of a compound with moments on an open d shell can be several times too narrow.", "r²SCAN+rVV10 can choose the wrong magnetic order, or give one to a crystal that really has none."], "caution": "Some of these results are doubtful; see the notes after them.", "values": {"formation_energy_eV_per_atom": -0.357, "energy_above_hull_meV_per_atom": 199, "cohesive_energy_eV_per_atom": 4.47, "band_gap_eV": 1.69, "gap_is_direct": false, "least_direct_gap_eV": 1.86, "density_g_per_cm3": 1.7, "volume_Å3_per_atom": 7.72, "magnetic_order": "ferromagnetic", "kind_of_order_is_decided_in_this_method": false, "net_moment_μB_per_formula_unit": 3.0, "covalent_groups_of_non_metals_per_formula_unit": {"C16H28N2O8": 1}, "dimensions_of_bonding": 0, "is_polar": false, "nearest_neighbours_Å": {"H–C": 1.09, "C–O": 1.24, "N–C": 1.48, "Co–O": 2.0}, "neighbours": {"N": "3 C (1 at 1.48 and 2 at 1.49 Å) and 1 Co at 2.15 Å", "H1, H2, H3, H4, H5, H6, H7, H8, H9, H10, H11, H12, H13 and H14": "1 C at 1.09 to 1.10 Å", "Co": "4 O (2 at 2.00 and 2 at 2.40 Å) and 2 N at 2.15 Å [CoO₄N₂ octahedron, uneven bonds, angles 79 to 101°]", "C1, C4, C7 and C8": "2 H at 1.09 to 1.10 Å (108 to 109° apart), 1 O at 1.42 to 1.44 Å and 1 C at 1.50 to 1.51 Å (O–C–C 107 to 115°)", "C2, C3 and C5": "2 H at 1.09 to 1.10 Å (107 to 109° apart), 1 N at 1.48 to 1.49 Å and 1 C at 1.50 to 1.52 Å (N–C–C 111 to 114°)", "C6": "2 O at 1.24 and 1.29 Å (125° apart) and 1 C at 1.52 Å", "O1": "2 C at 1.42 and 1.43 Å (115° apart)", "O2": "2 C at 1.44 Å (112° apart) and 1 Co at 2.40 Å", "O3": "1 C at 1.29 Å and 1 Co at 2.00 Å (C–O–Co 117°)", "O4": "1 C at 1.24 Å"}, "lowest_mixture_of_other_formulas": [{"formula": "H2O", "space_group": "R-3", "share_of_atoms": 0.327, "formation_energy_eV_per_atom": -1.067, "structure_is_from": "the Materials Project"}, {"formula": "C", "share_of_atoms": 0.264}, {"formula": "NH3·H2O", "space_group": "Pbca", "share_of_atoms": 0.255, "formation_energy_eV_per_atom": -0.675}, {"formula": "CH4", "space_group": "I-43m", "share_of_atoms": 0.136, "formation_energy_eV_per_atom": -0.258, "structure_is_from": "the Materials Project"}, {"formula": "Co", "share_of_atoms": 0.018}], "energy_above_that_mixture_meV_per_atom": 199}, "structure": {"cell": {"a": 6.855, "b": 7.439, "c": 9.043, "alpha": 79.68, "beta": 69.39, "gamma": 86.24}, "sites": [["N", "2i", 0.0575, 0.1115, 0.1839], ["H", "2i", 0.0302, 0.3942, 0.1111], ["H", "2i", 0.0639, 0.4921, 0.6305], ["H", "2i", 0.1452, 0.7461, 0.1919], ["H", "2i", 0.1493, 0.7602, 0.6268], ["H", "2i", 0.1899, 0.0507, 0.3656], ["H", "2i", 0.2019, 0.9909, 0.6177], ["H", "2i", 0.2342, 0.3326, 0.1899], ["H", "2i", 0.2672, 0.4281, 0.4618], ["H", "2i", 0.2755, 0.7247, 0.3316], ["H", "2i", 0.3553, 0.0183, 0.1734], ["H", "2i", 0.3816, 0.4333, 0.9019], ["H", "2i", 0.3971, 0.1988, 0.6407], ["H", "2i", 0.4064, 0.4311, 0.6634], ["H", "2i", 0.4235, 0.1931, 0.9395], ["Co", "1a", 0, 0, 0], ["C", "2i", 0.1491, 0.7968, 0.297], ["C", "2i", 0.1518, 0.8624, 0.6992], ["C", "2i", 0.1542, 0.2949, 0.1141], ["C", "2i", 0.1642, 0.3794, 0.5839], ["C", "2i", 0.1961, 0.9984, 0.2583], ["C", "2i", 0.3103, 0.8106, 0.7829], ["C", "2i", 0.3025, 0.317, 0.6817], ["C", "2i", 0.3045, 0.3001, 0.9464], ["O", "2i", 0.0427, 0.2393, 0.5723], ["O", "2i", 0.1838, 0.2746, 0.85], ["O", "2i", 0.2725, 0.8716, 0.9147], ["O", "2i", 0.4663, 0.7218, 0.7184]], "relaxed_in": "r²SCAN+rVV10", "before_relaxation": {"source": "a measured one from the Crystallography Open Database", "space_group": "P-1", "cell": {"a": 6.897, "b": 7.526, "c": 9.105, "alpha": 79.85, "beta": 69.75, "gamma": 86.44}, "sites": [["N", "2i", 0.0598, 0.1102, 0.1816], ["H", "2i", 0.0498, 0.3825, 0.1091], ["H", "2i", 0.0728, 0.4674, 0.6337], ["H", "2i", 0.138, 0.7587, 0.2032], ["H", "2i", 0.1394, 0.7622, 0.6464], ["H", "2i", 0.1799, 0.0439, 0.3587], ["H", "2i", 0.1946, 0.9707, 0.6264], ["H", "2i", 0.2329, 0.3228, 0.1777], ["H", "2i", 0.254, 0.4262, 0.4777], ["H", "2i", 0.2575, 0.7331, 0.3285], ["H", "2i", 0.3397, 0.017, 0.1887], ["H", "2i", 0.3814, 0.4092, 0.9052], ["H", "2i", 0.3824, 0.2032, 0.6467], ["H", "2i", 0.4038, 0.4078, 0.6659], ["H", "2i", 0.4091, 0.1942, 0.943], ["Co", "1a", 0, 0, 0], ["C", "2i", 0.1458, 0.8009, 0.298], ["C", "2i", 0.1473, 0.8593, 0.7047], ["C", "2i", 0.1585, 0.2905, 0.1107], ["C", "2i", 0.1666, 0.372, 0.586], ["C", "2i", 0.194, 0.9996, 0.2594], ["C", "2i", 0.3025, 0.8065, 0.7901], ["C", "2i", 0.3035, 0.3111, 0.6829], ["C", "2i", 0.3067, 0.2928, 0.9453], ["O", "2i", 0.0461, 0.2326, 0.5747], ["O", "2i", 0.1859, 0.2684, 0.8494], ["O", "2i", 0.2656, 0.8672, 0.9201], ["O", "2i", 0.4538, 0.7172, 0.728]]}}, "measured": ["Measured at 123 K: a = 6.897 Å, b = 7.526 Å, c = 9.105 Å, α = 79.85°, β = 69.75° and γ = 86.44° (Duriska and Batten, Acta Crystallographica E, 2006; COD 2210887). The relaxed volume is 2.7% smaller. In the measured cell, the relaxed fractional coordinates put every atom but H within 0.11 Å of its measured place, and every H within 0.20 Å. A measured place of H is often rough, above all where it was found with X-rays, which hardly see H and put it too near the atom that it is bonded to."], "notes_on_the_results": {"notes": ["DFT reaches this structure both by itself and after a learned potential has taken the relaxation's first steps. No distortion of lower symmetry was looked for, except any that an order of spins or orbitals brings, so the crystal may be unstable against one.", "Another state ties with parallel spins, which are shown by convention.", "The lowest orders that were compared lie within 1 meV per magnetic atom of each other, so in this method the crystal would order only below about 10 K, if at all, unless other pairs of spins couple more strongly.", "The strongest bonds, judged by their lengths, form separate CoC₁₆O₈N₂H₂₈ groups, and the shortest contact between those is H–H at 2.11 Å. Between atoms other than H it is C–O at 3.17 Å.", "The magnetic order is undecided, since the lowest states are too close to rank with confidence.", "With one of its ions in another spin state, the crystal lies lower than in the state to which the values belong.", "The band gap runs from the top of the valence bands at the zone-boundary point k = (0, 0.5, 0.5) in the majority spin to the bottom of the conduction bands at the zone-boundary point k = (0, 0, 0.5) in the other. The least direct gap within one spin lies at the zone-boundary point k = (0, 0, 0.5). Here k is in the reciprocal axes of the conventional cell."]}, "run_times": {"relaxation_and_ground_state": ["The learned potential PET-OMat, first guess at the structure, which DFT may not use (55 atoms): 33 s on 4 vCPUs (AMD EPYC).", "r²SCAN+rVV10 single point, 18 runs: from 6 s (55 atoms, 18 k-points, light settings) to 45 s (55 atoms, 96 k-points, spin-polarised) on 16 vCPUs, summing to 5.0 min.", "r²SCAN+rVV10 relaxation, 7 runs (spin-polarised): from 19 s (55 atoms, 24 k-points, 2 steps) to 55 s (110 atoms, 48 k-points, 2 steps) on 16 vCPUs (AMD EPYC), summing to 4.9 min.", "r²SCAN+rVV10 single point with band energies, 2 runs (55 atoms, 96 k-points, spin-polarised): 40 s (bands at 31 k-points) and 81 s (bands at 108 k-points) on 16 vCPUs (AMD EPYC).", "Together these used 3.2 vCPU-hours."]}}